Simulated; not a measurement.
{"formula": "UGeO4", "space_group": "I4_1/amd", "property": "magnetic ground state among collinear orders", "method": {"name": "r²SCAN+U (U = 1 eV on uranium)", "program": "dft", "known_error": "On oxides and halides of Ce and uranium we have tested it on only two measured magnets, which are too few to give its error."}, "notes": ["The moments are spins alone, and a site's is that within a sphere whose radius is about 0.4 of its atom's shortest bond.", "The values with spin–orbit coupling rest on a further run, with no atom moved and the spins started along c. All the others leave it out. A small change in an actinide's spin doesn't show that the coupling matters little.", "The moments on uranium are the spins alone, without the orbital moment, which opposes the spin and is usually as large or larger. The real moments on uranium, and their order, may be quite different, or they may vanish.", "In our tests on UO₂, CeO₂ and CeF₃, the gap in r²SCAN+U was about 1 to 3 eV too narrow (against the measured gaps in Chen and Kaltsoyannis, J. Phys. Chem. C 126, 11426, 2022; Lukens et al., Chemical Science, 2023; and Itoh et al., Journal of Luminescence, 2009).", "With spin–orbit coupling a gap in r²SCAN+U is usually too narrow, so it needn't be nearer the real one than the gap without."], "caution": "Some of these results are doubtful; see the notes after them.", "values": {"magnetic_order": "antiferromagnetic", "kind_of_order_is_decided_in_this_method": true, "net_moment_μB_per_formula_unit": 0.0, "site_moments_μB": {"U": [1.69, -1.69]}, "with_spin_orbit": {"sizes_of_spin_moments_μB": {"U": 1.57}}, "without_it_on_the_same_k_points": {"sizes_of_spin_moments_μB": {"U": 1.69}}, "list_of_orders": [{"order": "the ground state's order (spins opposed in all of the U–U pairs at 3.91 Å, none at 5.99 Å and none at 7.10 Å)", "energy_meV_per_magnetic_atom": -6.2}, {"order": "spins opposed in 3/4 of the U–U pairs at 3.91 Å, half at 5.99 Å and half at 7.10 Å", "energy_meV_per_magnetic_atom": -4.8}, {"order": "spins opposed in half of the U–U pairs at 3.91 Å, half at 5.99 Å and all at 7.10 Å", "energy_meV_per_magnetic_atom": -3.3}, {"order": "spins opposed in half of the U–U pairs at 3.91 Å, all at 5.99 Å and none at 7.10 Å", "energy_meV_per_magnetic_atom": -2.9}, {"order": "parallel spins", "energy_meV_per_magnetic_atom": 0}]}, "structure": {"origin_choice": 2, "cell": {"a": 7.098, "c": 6.523}, "sites": [["U", "4a", 0, 0.75, 0.125], ["Ge", "4b", 0, 0.25, 0.375], ["O", "16h", 0, 0.0645, 0.197]], "relaxed_in": "r²SCAN+U (U = 1 eV on uranium)", "starting_structure": "a calculated one from the Open Quantum Materials Database"}, "ground_state": {"method": "r²SCAN+U", "program": "dft", "energy_above_hull_meV_per_atom": 4}, "notes_on_the_results": {"notes": ["By their coarse meshes of k-points, the list's energies can be several meV off.", "Spins are opposed in all of the U–U pairs at 3.91 Å. The spins form alternating (110) layers, 2.5 Å apart.", "This is the lowest state found from eight collinear starts. The list's distances and energies, per U, are from rougher runs with fewer k-points, on the structure relaxed from parallel spins. With the full k-points, and relaxed only where that promised a gain, this state lies 6.2 meV per U below parallel spins. Relaxing this order promised next to no gain, so its structure is the one to which the parallel start relaxed. The list leaves out further states, from −1.6 up.", "The electrons with a U may settle in several states, and this is the lowest that a search found in this cell."]}}